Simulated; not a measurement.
{"formula": "RbMgCl3·6H2O", "space_group": "C2/c", "property": "spin–orbit splittings at the band edges", "method": {"name": "r²SCAN with spin–orbit coupling", "program": "dft", "known_error": "In our tests on 11 semiconductors with no atom heavier than tellurium, r²SCAN's split-off energies were typically 5% under the measured ones (in Carrier and Wei, arXiv:cond-mat/0403409), while its gaps are usually too narrow, and its spin splittings have had only one test against measurement (Sakano et al., arXiv:1205.3005)."}, "notes": ["The bands, and so the gap, were made self-consistent with spin–orbit coupling, with no atom moved.", "The crystal has an inversion, which with time reversal keeps every level twofold, so no band's spins are split.", "The remaining notes are on the crystal's structure and ground state.", "The gap in r²SCAN is typically 20 to 30% too narrow, by our tests."], "structure": {"cell": {"a": 9.312, "b": 9.546, "c": 13.312, "beta": 90.13}, "sites": [["Rb", "4e", 0, 0.4989, 0.25], ["Mg", "4a", 0, 0, 0], ["O", "8f", 0.0888, 0.0112, 0.6413], ["O", "8f", 0.0938, 0.1879, 0.464], ["O", "8f", 0.1809, 0.1026, 0.9494], ["H", "8f", 0.0614, 0.2819, 0.4811], ["H", "8f", 0.1225, 0.0703, 0.1784], ["H", "8f", 0.135, 0.0923, 0.6717], ["H", "8f", 0.1529, 0.1983, 0.4043], ["H", "8f", 0.1951, 0.1528, 0.8865], ["H", "8f", 0.2237, 0.4212, 0.0259], ["Cl", "4b", 0, 0.5, 0], ["Cl", "8f", 0.2457, 0.2406, 0.254]], "relaxed_in": "r²SCAN", "starting_structure": "a calculated one from the Materials Project"}, "values": {"r²SCAN_gap_without_the_coupling_eV": 5.84, "r²SCAN_gap_with_the_coupling_eV": 5.83, "valence_top_at": "Γ", "conduction_bottom_at": "Γ", "valence_spin_splitting_meV": 0, "valence_spin_splitting_coefficient_α_eV_Å": 0, "conduction_spin_splitting_meV": 0, "conduction_spin_splitting_coefficient_α_eV_Å": 0}, "ground_state": {"method": "r²SCAN", "program": "dft", "energy_above_hull_meV_per_atom": 0, "magnetic_order": "none"}, "notes_on_the_results": {"notes": ["Without the coupling, neither edge is a threefold level that lies clear of the other bands, so no split-off energy is given.", "The remaining notes are on the crystal's structure and ground state.", "The crystal's relaxation began in space group P1 with 46 atoms in the primitive cell, and ended within 0.03 Å of the higher symmetry of space group C2/c."]}, "run_times": {"this_property": ["r²SCAN+SOC single point with band energies (46 atoms, 16 k-points, with a search for the band edges over many further k-points): 52 s on 16 vCPUs (Intel Xeon)."]}}